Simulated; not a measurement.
{"formula": "La3RhIn2Al3", "space_group": "P-62m", "property": "relaxed structure and formation energy", "method": {"name": "r²SCAN", "program": "dft", "known_error": "On alloys and other crystals with few anions or none in our tests, it missed measured formation enthalpies by 0.05 eV per atom and volumes by 1.5% on average. Its competing phases and elements may have used any of our builds. Put on one zero, their energies agreed within 0.13 meV per atom in nine of ten, but about one magnetic run in fifty ended in another state."}, "notes": ["A learned potential took the relaxation's first steps, and DFT finished it. No distortion of lower symmetry was looked for, except any that an order of spins or orbitals brings, so the crystal may be unstable against one.", "The hull is built from a list of measured and predicted phases of these elements, in the same method. Most of those were relaxed by a learned potential and then loosely by DFT, which in a few left the potential's cell as it was.", "In our tests the cohesive energies of 22 transition metals missed by 0.4 eV per atom on average, and a compound carries its elements' errors in proportion.", "The states at the Fermi level are averaged over about 0.1 eV.", "Our list of phases has no other structure of this formula, so none was compared."], "structure": {"cell": {"a": 7.434, "c": 4.659}, "sites": [["La", "3f", 0.3903, 0, 0], ["Rh", "1a", 0, 0, 0], ["In", "2d", "1/3", "2/3", 0.5], ["Al", "3g", 0.7846, 0, 0.5]], "relaxed_in": "r²SCAN", "before_relaxation": {"source": "a calculated one from the Alexandria database", "space_group": "P-62m", "cell": {"a": 7.436, "c": 4.66}, "sites": [["La", "3f", 0.391, 0, 0], ["Rh", "1a", 0, 0, 0], ["In", "2d", "1/3", "2/3", 0.5], ["Al", "3g", 0.7832, 0, 0.5]]}}, "values": {"formation_energy_eV_per_atom": -0.661, "energy_above_hull_meV_per_atom": 76, "cohesive_energy_eV_per_atom": 4.31, "band_gap_eV": 0.0, "states_at_fermi_level_per_eV_per_atom": 0.6, "unenhanced_sommerfeld_coefficient_mJ_per_K2_per_mol_of_atoms": 1.42, "density_g_per_cm3": 6.18, "volume_Å3_per_atom": 24.78, "magnetic_order": "none", "dimensions_of_bonding": 3, "is_polar": false, "nearest_neighbours_Å": {"Al–Al": 2.77, "Rh–Al": 2.83, "La–Rh": 2.9, "In–Al": 3.01}, "neighbours": {"La": "1 Rh at 2.90 Å, 4 In at 3.27 Å, 6 Al (4 at 3.43 and 2 at 3.74 Å) and 4 La at 3.98 Å", "Rh": "6 Al at 2.83 Å and 3 La at 2.90 Å", "In": "3 Al at 3.01 Å and 6 La at 3.27 Å", "Al": "2 Al at 2.77 Å, 2 Rh at 2.83 Å, 2 In at 3.01 Å and 6 La (4 at 3.43 and 2 at 3.74 Å)"}, "lowest_mixture_of_other_formulas": [{"formula": "LaIn", "space_group": "I4/mmm", "share_of_atoms": 0.444, "formation_energy_eV_per_atom": -0.66, "structure_is_from": "our own calculations"}, {"formula": "La2Rh3Al9", "space_group": "Cmcm", "share_of_atoms": 0.311, "formation_energy_eV_per_atom": -0.833, "structure_is_from": "the Materials Project"}, {"formula": "LaRhAl2", "space_group": "Cmcm", "share_of_atoms": 0.178, "formation_energy_eV_per_atom": -0.837, "structure_is_by_analogy": true}, {"formula": "LaAl2", "space_group": "Fd-3m", "share_of_atoms": 0.067, "formation_energy_eV_per_atom": -0.541, "structure_is_from": "the Materials Project"}], "energy_above_that_mixture_meV_per_atom": 76}, "notes_on_the_results": {"notes": ["The formation energy is relative to double hcp La, fcc Rh, tetragonal In and fcc Al.", "No lower state came from starting with parallel or opposed spins."]}, "run_times": {"relaxation_and_ground_state": ["The learned potential PET-MAD, first guess at the structure, which DFT may not use (9 atoms): 11 s on 4 vCPUs (AMD EPYC).", "r²SCAN single point, 9 runs: from 11 s (9 atoms, 200 k-points, light settings) to 40 s (18 atoms, 100 k-points, spin-polarised, light settings) on 4 vCPUs (AMD EPYC), summing to 3.0 min.", "r²SCAN single point, 3 runs (18 atoms, spin-polarised, light settings): from 19 s (100 k-points) to 23 s (144 k-points) on 16 vCPUs (AMD EPYC), summing to 64 s.", "r²SCAN relaxation (9 atoms, 200 k-points, 5 steps): 22 s on 4 vCPUs (AMD EPYC).", "r²SCAN single point with band energies (9 atoms, 243 k-points, bands at 108 k-points): 13 s on 16 vCPUs (AMD EPYC).", "Together these used 35 vCPU-minutes."]}}